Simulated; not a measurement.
{"material": "amorphous Sm₀.₈Si₀.₂O₁.₃₇N₀.₁₅ on Ge", "family": "amorphous insulators on silicon, germanium and other cubic channels", "design": {"channel": "Ge", "host": "Sm", "guest": "Si", "share": 0.2, "nitrogen": 0.1}, "what": "one periodic stack of amorphous Sm₀.₈Si₀.₂O₁.₃₇N₀.₁₅ and Ge(001), with two interfaces", "formula": "Sm39Ge88N9O81Si10", "method": "A stack is periodic, with two abrupt interfaces on Ge(001), and has no native oxide, interlayer, hydrogen or fixed charge. The insulator has just enough extra anions to take the electrons of the faces' cut bonds. The insulator was melted and quenched between the faces by the learned potential PET-MAD, with every mass set to 25 u, under restraints that keep the channel whole, its back bonds free of anions, the anions apart and the film unpolarised. Then r²SCAN relaxed it for up to about eight steps at one k-point, with the channel's inner planes held, and lined up the two sides by the potentials at their atoms. The insulator's edges are medians over 6 cells of the glass alone, which PET-MAD quenched and r²SCAN relaxed. They are from PBE0 with 1/ε∞ of exact exchange, in one snapshot of PET-MAD's zero-point and 300 K vibrations. The channel's edges are HSE06's at r²SCAN's lattice, with the valence edge raised as spin–orbit coupling raises r²SCAN's. The code is our DFT code, but for the channel's lattice and spin–orbit shift and the glass's ε∞, which are VASP's.", "check_against_measurements": {"summary": "This method failed its check, against internal photoemission from one group on 12 channels and photoemission from seven groups on silicon. Between channels, a change in the insulator's conduction edge over the channel's valence edge was 0.68 eV off (root mean square), where 0.5 was allowed and predicting no change gives 0.70. A change of insulator was 0.69 eV off for electrons, against 0.64, and 0.87 for holes, against 0.92. Without silica, both were about twice as far off as predicting no change. Against internal photoemission, the conduction edges of insulators other than silica lay 0.5 eV too low on silicon, on average, and 0.5 eV too high on germanium. Barriers for holes were 0.7 eV too high on average, and Al₂O₃'s and HfO₂'s on silicon 0.9 to 2.3 eV too high. Nine of the alloy channels weren't compared, SiGe among them. The channel's gap, which the barrier for electrons subtracts, is unchecked, as are the density, the permittivity and the bonds.", "properties": {}}, "known_limit": "Where our DFT code holds a lanthanide's 4f shell in the core, it uses pslibrary's PAW files with an added f projector. That projector was set by agreement with VASP, so a repeat in VASP isn't wholly independent.", "caveats": ["The potential feels no long-range field, and it sets where the ions near the interface end up, and so the interface's dipole. Melting eight pairs again in r²SCAN moved their mean barriers by up to 0.7 eV, and the standard errors leave that out.", "A stack has a gap if r²SCAN gives it over 0.3 eV at its one k-point. The others are averaged in, and the mean is unsound if they are the majority.", "The learned potential treated Sm as Y. DFT has Sm with its 4f shell in the core, so the edges leave out any 4f levels.", "By our own rule, a cell is partly crystallised if its cations' strongest Bragg peak is over half a perfect crystal's. Glassy ones have 0.15 to 0.4 of it, and some lie between.", "The hybrid's gaps of these glasses can miss those of real films by about 2 eV either way. Silica's is 9.9 eV against a measured 8.9 (Afanas'ev and Stesmans, 2000)."], "this_stack": {"electron_barrier_ev": 2.545, "hole_barrier_ev": 1.649, "r2scan_gap_at_one_k_point_ev": 0.52}, "mean_of_all_stacks": {"electron_barrier_ev": 2.37, "hole_barrier_ev": 1.825, "percent_with_a_gap": 80.0}, "partly_crystallised": false, "strongest_bragg_peak_of_the_cations": 0.338, "mean_atom_of_the_channel_faces": {"bonds_to_insulator_anions": 1.75, "bonds_to_insulator_cations": 0.0, "bonds_along_the_face": 0.125, "share_with_under_four_bonds": 0.125}, "largest_force_left_ev_angstrom": 0.062, "quench_ps": 13.8, "structure_from_learned_potential": {"lattice_angstrom": [[11.361, 0.0, 0.0], [0.0, 11.361, 0.0], [0.0, 0.0, 32.77]], "sites_fractional": [["Ge", 0.0315, 0.0541, 0.4266], ["Ge", 0.2073, 0.1873, 0.4302], ["Ge", 0.0534, 0.5533, 0.4461], ["Ge", 0.2423, 0.7555, 0.4282], ["Ge", 0.4471, 0.9507, 0.4384], ["Ge", 0.7288, 0.2577, 0.4333], ["Ge", 0.5151, 0.5668, 0.4344], ["Ge", 0.765, 0.73, 0.4371], ["Ge", 0.1292, 0.3802, 0.4], ["Ge", 0.3738, 0.112, 0.3905], ["Ge", 0.1128, 0.8818, 0.3883], ["Ge", 0.3726, 0.6391, 0.3842], ["Ge", 0.6134, 0.3978, 0.3935], ["Ge", 0.8663, 0.1369, 0.3895], ["Ge", 0.6269, 0.8697, 0.3953], ["Ge", 0.8961, 0.6178, 0.3922], ["Ge", 0.002, 0.2633, 0.3493], ["Ge", 0.2486, 0.9959, 0.3453], ["Ge", 0.9969, 0.7507, 0.3459], ["Ge", 0.2496, 0.4955, 0.3489], ["Ge", 0.4998, 0.2506, 0.3495], ["Ge", 0.7435, 0.9992, 0.3487], ["Ge", 0.508, 0.7576, 0.3456], ["Ge", 0.7555, 0.5023, 0.3486], ["Ge", 0.125, 0.125, 0.3033], ["Ge", 0.375, 0.375, 0.3033], ["Ge", 0.125, 0.625, 0.3033], ["Ge", 0.375, 0.875, 0.3033], ["Ge", 0.625, 0.125, 0.3033], ["Ge", 0.875, 0.375, 0.3033], ["Ge", 0.625, 0.625, 0.3033], ["Ge", 0.875, 0.875, 0.3033], ["Ge", 0.0, 0.0, 0.26], ["Ge", 0.25, 0.25, 0.26], ["Ge", 0.0, 0.5, 0.26], ["Ge", 0.25, 0.75, 0.26], ["Ge", 0.5, 0.0, 0.26], ["Ge", 0.75, 0.25, 0.26], ["Ge", 0.5, 0.5, 0.26], ["Ge", 0.75, 0.75, 0.26], ["Ge", 0.125, 0.375, 0.2167], ["Ge", 0.375, 0.125, 0.2167], ["Ge", 0.125, 0.875, 0.2167], ["Ge", 0.375, 0.625, 0.2167], ["Ge", 0.625, 0.375, 0.2167], ["Ge", 0.875, 0.125, 0.2167], ["Ge", 0.625, 0.875, 0.2167], ["Ge", 0.875, 0.625, 0.2167], ["Ge", 0.0, 0.25, 0.1733], ["Ge", 0.25, 0.0, 0.1733], ["Ge", 0.0, 0.75, 0.1733], ["Ge", 0.25, 0.5, 0.1733], ["Ge", 0.5, 0.25, 0.1733], ["Ge", 0.75, 0.0, 0.1733], ["Ge", 0.5, 0.75, 0.1733], ["Ge", 0.75, 0.5, 0.1733], ["Ge", 0.125, 0.125, 0.13], ["Ge", 0.375, 0.375, 0.13], ["Ge", 0.125, 0.625, 0.13], ["Ge", 0.375, 0.875, 0.13], ["Ge", 0.625, 0.125, 0.13], ["Ge", 0.875, 0.375, 0.13], ["Ge", 0.625, 0.625, 0.13], ["Ge", 0.875, 0.875, 0.13], ["Ge", 0.0098, 0.9937, 0.0829], ["Ge", 0.2506, 0.2487, 0.087], ["Ge", 0.0019, 0.4954, 0.0851], ["Ge", 0.2526, 0.7513, 0.0832], ["Ge", 0.5012, 0.9968, 0.0874], ["Ge", 0.7608, 0.2482, 0.0836], ["Ge", 0.5035, 0.4968, 0.0857], ["Ge", 0.7554, 0.7474, 0.0876], ["Ge", 0.1301, 0.3683, 0.0413], ["Ge", 0.3799, 0.1263, 0.046], ["Ge", 0.1367, 0.875, 0.0337], ["Ge", 0.3765, 0.6186, 0.0409], ["Ge", 0.6408, 0.386, 0.042], ["Ge", 0.8992, 0.1268, 0.0378], ["Ge", 0.6286, 0.8707, 0.0456], ["Ge", 0.8796, 0.6278, 0.0434], ["Ge", 0.0444, 0.2289, 0.9877], ["Ge", 0.2636, 0.0231, 0.9935], ["Ge", 0.0269, 0.7141, 0.9949], ["Ge", 0.2555, 0.4889, 0.9967], ["Ge", 0.5293, 0.2341, 0.0067], ["Ge", 0.7512, 0.0029, 0.0048], ["Ge", 0.5373, 0.7162, 0.0039], ["Ge", 0.74, 0.5325, 0.9963], ["O", 0.2065, 0.3471, 0.6047], ["Sm", 0.9158, 0.3162, 0.7534], ["O", 0.4893, 0.5802, 0.8515], ["O", 0.792, 0.492, 0.6253], ["O", 0.2141, 0.83, 0.7573], ["O", 0.0505, 0.9278, 0.8074], ["Sm", 0.8732, 0.6287, 0.5349], ["Si", 0.1417, 0.4044, 0.5642], ["O", 0.8277, 0.2099, 0.7086], ["Sm", 0.4045, 0.8566, 0.6097], ["N", 0.0119, 0.1132, 0.859], ["O", 0.136, 0.5502, 0.8858], ["O", 0.5406, 0.0227, 0.5922], ["O", 0.6228, 0.5998, 0.6999], ["O", 0.4507, 0.8956, 0.8223], ["O", 0.4237, 0.8361, 0.7005], ["O", 0.319, 0.3474, 0.8685], ["O", 0.4607, 0.5509, 0.5618], ["O", 0.2982, 0.7119, 0.6304], ["O", 0.5024, 0.5072, 0.6384], ["O", 0.9666, 0.6842, 0.5913], ["O", 0.6985, 0.9911, 0.6597], ["O", 0.7618, 0.9611, 0.9533], ["Si", 0.0999, 0.8046, 0.7861], ["O", 0.9994, 0.4001, 0.5688], ["O", 0.7234, 0.4979, 0.5447], ["Sm", 0.5975, 0.2631, 0.7558], ["O", 0.6202, 0.8824, 0.7593], ["Sm", 0.8793, 0.2504, 0.8826], ["Sm", 0.9107, 0.9396, 0.5204], ["O", 0.623, 0.2752, 0.5686], ["O", 0.9598, 0.5274, 0.4866], ["O", 0.7099, 0.7412, 0.5594], ["O", 0.6267, 0.6093, 0.7899], ["O", 0.5852, 0.777, 0.6282], ["O", 0.166, 0.5397, 0.6702], ["O", 0.3087, 0.7302, 0.9026], ["Sm", 0.2199, 0.1463, 0.6195], ["O", 0.5112, 0.3941, 0.7989], ["O", 0.638, 0.1164, 0.9965], ["Sm", 0.1227, 0.747, 0.8913], ["Si", 0.3891, 0.1711, 0.703], ["N", 0.6372, 0.6368, 0.9743], ["Sm", 0.7115, 0.9066, 0.5984], ["O", 0.9829, 0.7095, 0.9425], ["O", 0.902, 0.9596, 0.5987], ["O", 0.0864, 0.8781, 0.5385], ["Sm", 0.8074, 0.3523, 0.5786], ["O", 0.2388, 0.9545, 0.6042], ["Si", 0.5734, 0.5063, 0.8209], ["O", 0.7455, 0.9147, 0.8318], ["O", 0.2086, 0.4455, 0.7849], ["Sm", 0.815, 0.9957, 0.7759], ["O", 0.3617, 0.2862, 0.7308], ["Sm", 0.5495, 0.417, 0.5249], ["N", 0.1748, 0.6474, 0.4624], ["Sm", 0.0716, 0.507, 0.8252], ["N", 0.6249, 0.6638, 0.4565], ["Sm", 0.762, 0.3784, 0.6794], ["O", 0.3802, 0.8075, 0.5453], ["Sm", 0.0651, 0.8518, 0.6068], ["O", 0.837, 0.4678, 0.9627], ["O", 0.1975, 0.3353, 0.5243], ["O", 0.9969, 0.2875, 0.9395], ["Sm", 0.6183, 0.8128, 0.6947], ["O", 0.9945, 0.3144, 0.8211], ["O", 0.1869, 0.935, 0.8728], ["O", 0.9839, 0.0498, 0.4769], ["O", 0.201, 0.538, 0.5619], ["N", 0.0524, 0.771, 0.6744], ["Si", 0.8082, 0.5438, 0.8501], ["O", 0.7677, 0.6742, 0.8654], ["Sm", 0.3144, 0.5237, 0.6203], ["Sm", 0.3224, 0.6334, 0.5198], ["O", 0.1741, 0.144, 0.9699], ["N", 0.296, 0.4238, 0.9502], ["O", 0.9878, 0.7639, 0.7565], ["Sm", 0.2563, 0.7232, 0.6948], ["Sm", 0.4187, 0.9508, 0.7581], ["O", 0.4928, 0.2398, 0.9546], ["Sm", 0.2529, 0.9535, 0.5237], ["O", 0.902, 0.4674, 0.8781], ["O", 0.7165, 0.1543, 0.887], ["Sm", 0.5852, 0.1519, 0.6392], ["O", 0.2825, 0.1318, 0.5557], ["Sm", 0.8771, 0.0829, 0.6602], ["O", 0.3837, 0.5404, 0.7035], ["Sm", 0.0073, 0.4913, 0.9356], ["Sm", 0.107, 0.0956, 0.7267], ["Sm", 0.7826, 0.5887, 0.7474], ["O", 0.7408, 0.3999, 0.7505], ["O", 0.3563, 0.9974, 0.9517], ["O", 0.0862, 0.2824, 0.7214], ["Sm", 0.6311, 0.6018, 0.5999], ["O", 0.5252, 0.1257, 0.7076], ["Sm", 0.5944, 0.0766, 0.93], ["Si", 0.9523, 0.8122, 0.7094], ["O", 0.5694, 0.3713, 0.6945], ["Si", 0.0557, 0.9722, 0.8568], ["O", 0.7138, 0.145, 0.7906], ["O", 0.125, 0.5878, 0.9847], ["O", 0.0724, 0.0969, 0.6592], ["Si", 0.0495, 0.1798, 0.8149], ["N", 0.2513, 0.136, 0.4792], ["O", 0.4373, 0.519, 0.4784], ["O", 0.8831, 0.5537, 0.8065], ["Sm", 0.6036, 0.7791, 0.8233], ["O", 0.5876, 0.9032, 0.8922], ["N", 0.3333, 0.8528, 0.4593], ["Sm", 0.5901, 0.0676, 0.8365], ["O", 0.9098, 0.4885, 0.7058], ["O", 0.1132, 0.7061, 0.8218], ["O", 0.8209, 0.7508, 0.7035], ["Si", 0.5169, 0.5062, 0.6882], ["Sm", 0.2197, 0.4171, 0.7204], ["O", 0.1818, 0.1684, 0.7978], ["O", 0.9673, 0.1317, 0.7763], ["O", 0.5181, 0.9879, 0.4851], ["Sm", 0.3374, 0.288, 0.8059], ["Sm", 0.9837, 0.588, 0.6507], ["O", 0.4475, 0.1069, 0.8844], ["O", 0.7712, 0.2312, 0.631], ["Sm", 0.6289, 0.8204, 0.5061], ["O", 0.6822, 0.2443, 0.4827], ["N", 0.8234, 0.7888, 0.4845], ["O", 0.7185, 0.982, 0.5342], ["Sm", 0.5781, 0.1221, 0.5308], ["O", 0.2988, 0.0674, 0.7172], ["O", 0.4649, 0.1379, 0.7908], ["O", 0.9321, 0.9565, 0.7162], ["Sm", 0.7859, 0.8478, 0.897], ["Sm", 0.3367, 0.5338, 0.8934], ["O", 0.694, 0.4571, 0.8446], ["O", 0.3801, 0.1922, 0.6536], ["Sm", 0.3271, 0.2336, 0.921], ["Si", 0.2909, 0.2258, 0.518], ["O", 0.4284, 0.2667, 0.5155], ["Sm", 0.3797, 0.9081, 0.8876], ["O", 0.9708, 0.8818, 0.8816]]}, "structure_after_r2scan": {"lattice_angstrom": [[11.361, 0.0, 0.0], [0.0, 11.361, 0.0], [0.0, 0.0, 32.77]], "sites_fractional": [["Ge", 0.024, 0.0513, 0.4252], ["Ge", 0.1998, 0.1781, 0.4309], ["Ge", 0.0484, 0.5454, 0.4429], ["Ge", 0.2386, 0.748, 0.4263], ["Ge", 0.4397, 0.9462, 0.4367], ["Ge", 0.7318, 0.2545, 0.4338], ["Ge", 0.5107, 0.5604, 0.431], ["Ge", 0.7609, 0.7164, 0.4382], ["Ge", 0.1314, 0.3745, 0.3974], ["Ge", 0.3706, 0.1122, 0.3896], ["Ge", 0.1109, 0.8803, 0.3888], ["Ge", 0.37, 0.6362, 0.3822], ["Ge", 0.6107, 0.3911, 0.3934], ["Ge", 0.8655, 0.1356, 0.387], ["Ge", 0.6249, 0.8673, 0.3949], ["Ge", 0.8901, 0.6164, 0.3892], ["Ge", 0.0022, 0.2623, 0.3479], ["Ge", 0.2462, 0.9944, 0.3453], ["Ge", 0.9972, 0.7501, 0.3455], ["Ge", 0.2479, 0.4936, 0.3474], ["Ge", 0.4988, 0.2474, 0.3489], ["Ge", 0.7415, 0.9965, 0.3482], ["Ge", 0.5063, 0.7569, 0.345], ["Ge", 0.7514, 0.498, 0.348], ["Ge", 0.125, 0.125, 0.3033], ["Ge", 0.375, 0.375, 0.3033], ["Ge", 0.125, 0.625, 0.3033], ["Ge", 0.375, 0.875, 0.3033], ["Ge", 0.625, 0.125, 0.3033], ["Ge", 0.875, 0.375, 0.3033], ["Ge", 0.625, 0.625, 0.3033], ["Ge", 0.875, 0.875, 0.3033], ["Ge", 0.0, 0.0, 0.26], ["Ge", 0.25, 0.25, 0.26], ["Ge", 0.0, 0.5, 0.26], ["Ge", 0.25, 0.75, 0.26], ["Ge", 0.5, 0.0, 0.26], ["Ge", 0.75, 0.25, 0.26], ["Ge", 0.5, 0.5, 0.26], ["Ge", 0.75, 0.75, 0.26], ["Ge", 0.125, 0.375, 0.2167], ["Ge", 0.375, 0.125, 0.2167], ["Ge", 0.125, 0.875, 0.2167], ["Ge", 0.375, 0.625, 0.2167], ["Ge", 0.625, 0.375, 0.2167], ["Ge", 0.875, 0.125, 0.2167], ["Ge", 0.625, 0.875, 0.2167], ["Ge", 0.875, 0.625, 0.2167], ["Ge", 0.0, 0.25, 0.1733], ["Ge", 0.25, 0.0, 0.1733], ["Ge", 0.0, 0.75, 0.1733], ["Ge", 0.25, 0.5, 0.1733], ["Ge", 0.5, 0.25, 0.1733], ["Ge", 0.75, 0.0, 0.1733], ["Ge", 0.5, 0.75, 0.1733], ["Ge", 0.75, 0.5, 0.1733], ["Ge", 0.125, 0.125, 0.13], ["Ge", 0.375, 0.375, 0.13], ["Ge", 0.125, 0.625, 0.13], ["Ge", 0.375, 0.875, 0.13], ["Ge", 0.625, 0.125, 0.13], ["Ge", 0.875, 0.375, 0.13], ["Ge", 0.625, 0.625, 0.13], ["Ge", 0.875, 0.875, 0.13], ["Ge", 0.0089, 0.9931, 0.085], ["Ge", 0.247, 0.2504, 0.0884], ["Ge", 1.0, 0.4955, 0.0872], ["Ge", 0.2534, 0.7496, 0.084], ["Ge", 0.4983, 0.9991, 0.0891], ["Ge", 0.7566, 0.2519, 0.0848], ["Ge", 0.5026, 0.4987, 0.0869], ["Ge", 0.7526, 0.7476, 0.0886], ["Ge", 0.1226, 0.368, 0.0436], ["Ge", 0.3744, 0.1265, 0.0486], ["Ge", 0.131, 0.8708, 0.0364], ["Ge", 0.379, 0.6193, 0.0413], ["Ge", 0.6349, 0.388, 0.0427], ["Ge", 0.894, 0.127, 0.0424], ["Ge", 0.6239, 0.8738, 0.0479], ["Ge", 0.8734, 0.6222, 0.0461], ["Ge", 0.0349, 0.2195, 0.9929], ["Ge", 0.2581, 0.0173, 0.9992], ["Ge", 0.0174, 0.7107, 0.9996], ["Ge", 0.248, 0.4894, 0.0014], ["Ge", 0.5189, 0.2369, 0.0099], ["Ge", 0.7449, 0.0097, 0.0107], ["Ge", 0.5451, 0.717, 0.0052], ["Ge", 0.7408, 0.5277, 0.9975], ["O", 0.2038, 0.3391, 0.6025], ["Sm", 0.9206, 0.2954, 0.7518], ["O", 0.4988, 0.5559, 0.8561], ["O", 0.8031, 0.4834, 0.6217], ["O", 0.1955, 0.832, 0.7598], ["O", 0.0225, 0.9022, 0.812], ["Sm", 0.878, 0.6239, 0.5327], ["Si", 0.1451, 0.3981, 0.5612], ["O", 0.7988, 0.1946, 0.7108], ["Sm", 0.4152, 0.8476, 0.6125], ["N", 0.0003, 0.0969, 0.8596], ["O", 0.1348, 0.5385, 0.89], ["O", 0.5433, 0.0169, 0.5954], ["O", 0.6279, 0.5758, 0.7002], ["O", 0.4489, 0.8748, 0.826], ["O", 0.4295, 0.819, 0.6999], ["O", 0.2936, 0.3394, 0.8704], ["O", 0.4602, 0.5402, 0.5592], ["O", 0.2911, 0.7063, 0.6295], ["O", 0.5082, 0.4873, 0.6384], ["O", 0.9616, 0.6928, 0.591], ["O", 0.7052, 0.9768, 0.6609], ["O", 0.7571, 0.9617, 0.9604], ["Si", 0.0874, 0.7887, 0.7889], ["O", 0.0043, 0.3892, 0.5628], ["O", 0.7305, 0.4895, 0.5413], ["Sm", 0.6117, 0.2399, 0.7569], ["O", 0.6317, 0.8605, 0.7637], ["Sm", 0.864, 0.2385, 0.8824], ["Sm", 0.9101, 0.9348, 0.5187], ["O", 0.6146, 0.2777, 0.5688], ["O", 0.9533, 0.5094, 0.4815], ["O", 0.7063, 0.732, 0.556], ["O", 0.631, 0.5831, 0.7938], ["O", 0.5938, 0.7616, 0.6285], ["O", 0.1671, 0.5281, 0.669], ["O", 0.3021, 0.7182, 0.9094], ["Sm", 0.2261, 0.1404, 0.618], ["O", 0.5188, 0.3687, 0.804], ["O", 0.6312, 0.1222, 0.0028], ["Sm", 0.1112, 0.7337, 0.897], ["Si", 0.3914, 0.1535, 0.705], ["N", 0.6575, 0.6524, 0.9765], ["Sm", 0.7174, 0.8973, 0.5963], ["O", 0.9639, 0.7049, 0.9487], ["O", 0.9044, 0.9664, 0.5954], ["O", 0.0944, 0.8763, 0.5364], ["Sm", 0.8125, 0.3357, 0.5733], ["O", 0.2542, 0.9538, 0.5962], ["Si", 0.5814, 0.4805, 0.825], ["O", 0.7406, 0.8922, 0.841], ["O", 0.201, 0.4193, 0.7814], ["Sm", 0.8206, 0.967, 0.7831], ["O", 0.3639, 0.2652, 0.7339], ["Sm", 0.5572, 0.4175, 0.5162], ["N", 0.1632, 0.644, 0.4601], ["Sm", 0.077, 0.4851, 0.828], ["N", 0.6265, 0.6426, 0.4567], ["Sm", 0.7608, 0.377, 0.6783], ["O", 0.412, 0.8001, 0.5437], ["Sm", 0.0737, 0.8599, 0.6087], ["O", 0.8328, 0.4521, 0.9654], ["O", 0.2124, 0.3357, 0.5223], ["O", 0.9905, 0.2654, 0.9435], ["Sm", 0.6303, 0.7993, 0.695], ["O", 0.9934, 0.2941, 0.8207], ["O", 0.1729, 0.9212, 0.8736], ["O", 0.9697, 0.0585, 0.4746], ["O", 0.1947, 0.5343, 0.5612], ["N", 0.0616, 0.7648, 0.6767], ["Si", 0.8122, 0.5243, 0.8552], ["O", 0.7643, 0.6485, 0.8726], ["Sm", 0.3176, 0.512, 0.6194], ["Sm", 0.319, 0.6307, 0.518], ["O", 0.1614, 0.1319, 0.9771], ["N", 0.2701, 0.4137, 0.9551], ["O", 0.979, 0.7421, 0.758], ["Sm", 0.2563, 0.7054, 0.6968], ["Sm", 0.428, 0.9345, 0.7601], ["O", 0.4773, 0.2388, 0.9584], ["Sm", 0.2681, 0.952, 0.5233], ["O", 0.9078, 0.4489, 0.8824], ["O", 0.6999, 0.1451, 0.8929], ["Sm", 0.5913, 0.1491, 0.6425], ["O", 0.3239, 0.1397, 0.5536], ["Sm", 0.8814, 0.0737, 0.6615], ["O", 0.3848, 0.5212, 0.7024], ["Sm", 0.0168, 0.469, 0.9416], ["Sm", 0.1114, 0.0482, 0.7272], ["Sm", 0.7927, 0.5787, 0.751], ["O", 0.7468, 0.3903, 0.7532], ["O", 0.3455, 0.9948, 0.956], ["O", 0.0822, 0.2393, 0.7122], ["Sm", 0.6351, 0.5862, 0.5976], ["O", 0.5252, 0.1024, 0.7092], ["Sm", 0.5778, 0.0648, 0.9368], ["Si", 0.9548, 0.7948, 0.7098], ["O", 0.5668, 0.351, 0.6954], ["Si", 0.0389, 0.9558, 0.8603], ["O", 0.7286, 0.1305, 0.7993], ["O", 0.1251, 0.5961, 0.988], ["O", 0.0832, 0.0449, 0.6545], ["Si", 0.0463, 0.1587, 0.8157], ["N", 0.2379, 0.1318, 0.4807], ["O", 0.4247, 0.5201, 0.474], ["O", 0.8861, 0.5429, 0.8124], ["Sm", 0.6027, 0.7526, 0.8296], ["O", 0.5766, 0.886, 0.9012], ["N", 0.3376, 0.8373, 0.458], ["Sm", 0.5922, 0.0494, 0.842], ["O", 0.9209, 0.4694, 0.7071], ["O", 0.1136, 0.6912, 0.8235], ["O", 0.8318, 0.7249, 0.6986], ["Si", 0.518, 0.4868, 0.6882], ["Sm", 0.2124, 0.3878, 0.7161], ["O", 0.1802, 0.1425, 0.8007], ["O", 0.9714, 0.1088, 0.7758], ["O", 0.4956, 0.9909, 0.4845], ["Sm", 0.3376, 0.2667, 0.8078], ["Sm", 0.9821, 0.5846, 0.6494], ["O", 0.4326, 0.0992, 0.8866], ["O", 0.7807, 0.2242, 0.6299], ["Sm", 0.6037, 0.8135, 0.5056], ["O", 0.6945, 0.2455, 0.4842], ["N", 0.8257, 0.7779, 0.4825], ["O", 0.7062, 0.9741, 0.5313], ["Sm", 0.5601, 0.1191, 0.5337], ["O", 0.3046, 0.0459, 0.7169], ["O", 0.4709, 0.1147, 0.792], ["O", 0.9269, 0.9354, 0.7182], ["Sm", 0.7772, 0.8205, 0.9098], ["Sm", 0.3373, 0.5221, 0.8984], ["O", 0.7024, 0.4309, 0.849], ["O", 0.3798, 0.187, 0.6566], ["Sm", 0.305, 0.2189, 0.9241], ["Si", 0.3026, 0.2256, 0.5138], ["O", 0.4346, 0.2661, 0.5017], ["Sm", 0.3692, 0.8967, 0.8897], ["O", 0.9584, 0.8725, 0.8888]]}, "definitions": "The barrier for holes is the channel's valence edge less the insulator's, and that for electrons is the insulator's conduction edge less the channel's. By our own rule, the glass's valence edge passes over one filled level for every 20 anions, which in oxides usually puts it 0.2 to 0.7 eV under the highest, and with nitrogen can put it further. Its conduction edge passes over up to as many empty levels that are spread over fewer than ten atoms.", "run_times": ["r²SCAN and HSE06 on the channel's crystal in our DFT code (8 atoms): 44 s on 16 vCPUs (Intel Xeon).", "melt, quench and vibrations of the glass with PET-MAD, 6 runs (101 atoms): 2,390 to 2,556 s each on 4 vCPUs (AMD EPYC).", "r²SCAN relaxation of the glass in our DFT code, 6 runs (101 atoms): 159 to 736 s each on 16 vCPUs (AMD EPYC, Intel Xeon).", "levels of the glass in our DFT code, once with HSE06 and twice with dielectric-dependent PBE0, 6 runs (101 atoms): 459 to 633 s each on 16 vCPUs (AMD EPYC, Intel Xeon).", "melt and quench of the insulator on the channel with PET-MAD, 10 runs (227 atoms): 548 to 1,308 s each on 16 vCPUs (AMD EPYC, Intel Xeon).", "r²SCAN relaxation of the stack in our DFT code, 10 runs (227 atoms): 321 to 969 s each on 16 vCPUs (AMD EPYC, Intel Xeon)."]}